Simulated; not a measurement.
{"reaction": "Mg(CF3)Cl → MgCl + CF3", "what": "Loss of CF3 from chloro(trifluoromethyl)magnesium as a radical, in the gas", "ligands": {"CF3": "trifluoromethyl"}, "about": "Each species is calculated as one uncharged molecule in vacuum, in its lowest form found, whatever its form in a real solid, liquid or vapour. Molecules are chosen to fill series, and some have never been made.", "series": ["Loss of CF3 from M(CF3)Cl as a radical, in the gas", "Loss of X from MgClX as a radical, in the gas", "Loss of CF3 from Mg(CF3)Z as a radical, in the gas"], "method": {"program": "The DFT code, in Gaussian basis sets, with all electrons and scalar relativity (X2C).", "structures": "Shapes, conformers and spins were searched with the learned potential OrbMol-v2. The lowest few of each spin were then relaxed in PBE0-D3(BJ), which also gave the harmonic vibrations. That used x2c-TZVPPall on C and H, and the energies' basis on other atoms.", "energies": "Single points on those structures, each with a search for lower electronic states, in x2c-TZVPPall (quadruple zeta from K on) with added diffuse functions, and with no counterpoise correction. Open shells are unrestricted, and so is a singlet where that lowers it. Each species has the spin that is lowest in ωB97M-V, which is the main method. ωB97M(2) is a double hybrid.", "CCSD(T)": "On restricted Hartree–Fock orbitals, in x2c-TZVPPall, plus MP2's change on going to x2c-QZVPPall with added diffuse functions. Hf to Hg instead have cc-pwCVTZ-PP and cc-pwCVQZ-PP, with core potentials. The valence is correlated, with any shells just under it, and the rest is frozen. It isn't extrapolated to a complete basis.", "thermal_terms": "An ideal gas at 1 bar, of rigid rotors with PBE0-D3(BJ)'s unscaled harmonic vibrations. The entropy of modes under about 100 cm⁻¹ is damped by Grimme's formula. Only one conformer counts, so entropies and free energies of floppy molecules are rough. All the methods share these terms, and the spin–orbit shift.", "charges_and_bond_orders": "Intrinsic charges and spin populations come from the DFT code's own form of intrinsic atomic orbitals, and bond orders are Wiberg–Mayer indices in similar orbitals.", "spin_orbit_coupling": "Only degenerate radicals' first-order lowering is counted, from their PBE0 orbitals, or for a free atom from the DFT code's built-in PBE atom."}, "check_against_measurements": "This reaction counts as unchecked, as the check had too few cases like it. On 36 measured main-group bond enthalpies (nearly all to H, halogens or alkyls, and none of them to Ga or In), ωB97M-V is off by a mean of 10 kJ/mol (3.1%), and passes the marks that were set beforehand.", "check_of_the_search": "Of 139 random reactions that were searched again, with 2.5 times the effort and other random starts, 0 of 263 species and 2 of 32 saddles came out over 4 kJ/mol lower. The largest fall in a barrier was 41 kJ/mol (13%). The reaction enthalpies moved by a mean of 0.1 kJ/mol (0.04%). That leaves out 1 whose repeat hadn't ended.", "products_less_reactants": {"enthalpy_at_298_K_kJ_per_mol": {"ωB97M-V": 282.0, "PBE0-D3(BJ)": 246.3, "r²SCAN-D4": 240.4, "ωB97M(2)": 261.6, "CCSD(T)": 269.7}, "agreement": "The 5 values agree on its sign. They span 42 kJ/mol, or 15% of ωB97M-V's.", "its_parts_kJ_per_mol": {"ωB97M-V electronic energy": 284.1, "spin–orbit shift": 0.0, "PBE0-D3(BJ) zero-point energy": -2.1, "heating to 298 K": 0.0}, "PBE0-D3(BJ)_entropy_at_298_K_J_per_mol_K": 151, "ωB97M-V_Gibbs_energy_at_1_bar_kJ_per_mol": {"298 K": 237, "500 K": 205, "700 K": 174}, "D3(BJ)_dispersion's_part_of_PBE0's_value_kJ_per_mol": 2.7}, "the_broken_bond_in_PBE0-D3(BJ)": {"ligand": "CF3", "distances_Å": {"Mg–C": 2.133}, "bond_order": 0.45, "relaxed_force_constant_N_per_m": 154, "ligand's_intrinsic_charge_e": -0.69, "ligand's_Bader_charge_e": -0.8, "electronic_energy_to_part_the_unrelaxed_fragments_kJ_per_mol": 284, "their_relaxation_afterwards_kJ_per_mol": {"the rest": -1, "the ligand": -35}}, "ceilings_on_the_rate": {"method": "A rough ceiling, as no path was searched: the equilibrium constant, times the rate at which the two products would rejoin if every collision of hard spheres 5 Å across did so, and at most kT/h. A barrier to rejoining, a change of spin or the need to line up makes the real rate lower, perhaps by powers of ten. It's the forward rate alone, in the high-pressure limit, so a small molecule at a reactor's pressure can be far slower, and a surface far faster. The rates aren't checked against measurements, and an error of 10 kJ/mol changes one 8-fold at 300 °C. The methods share their entropies, whose error can be tenfold too, and isn't in the spread.", "200 °C": {"log10_of_the_rate_per_s": {"ωB97M-V": -13.3, "PBE0-D3(BJ)": -9.4, "r²SCAN-D4": -8.7, "ωB97M(2)": -11.1, "CCSD(T)": -11.9}, "spread_across_methods_in_powers_of_ten": 4.6, "in_ωB97M-V": {"set_by": "the products' parting", "ΔH_kJ_per_mol": 280, "log10_of_the_prefactor_of_exp(−ΔH/RT)_per_s": 17.6}}, "300 °C": {"log10_of_the_rate_per_s": {"ωB97M-V": -7.9, "PBE0-D3(BJ)": -4.6, "r²SCAN-D4": -4.1, "ωB97M(2)": -6.0, "CCSD(T)": -6.8}, "spread_across_methods_in_powers_of_ten": 3.8, "in_ωB97M-V": {"set_by": "the products' parting", "ΔH_kJ_per_mol": 278, "log10_of_the_prefactor_of_exp(−ΔH/RT)_per_s": 17.5}}, "400 °C": {"log10_of_the_rate_per_s": {"ωB97M-V": -4.1, "PBE0-D3(BJ)": -1.3, "r²SCAN-D4": -0.9, "ωB97M(2)": -2.5, "CCSD(T)": -3.1}, "spread_across_methods_in_powers_of_ten": 3.2, "in_ωB97M-V": {"set_by": "the products' parting", "ΔH_kJ_per_mol": 277, "log10_of_the_prefactor_of_exp(−ΔH/RT)_per_s": 17.4}}}, "species": [{"species": "Mg(CF3)Cl", "name": "chloro(trifluoromethyl)magnesium", "formula": "CClF3Mg", "spin": "singlet", "starts_relaxed": {"by the learned potential": 24, "by DFT, until clearly higher": 3}, "in_PBE0-D3(BJ)": {"bonds_to_the_centre": [{"ligand": "CF3", "count": 1, "distances_Å": {"Mg–C": 2.133}, "bond_order": 0.45, "relaxed_force_constant_N_per_m": 154, "ligand's_intrinsic_charge_e": -0.69}, {"ligand": "Cl", "count": 1, "distances_Å": {"Mg–Cl": 2.172}, "bond_order": 0.36, "relaxed_force_constant_N_per_m": 207, "ligand's_intrinsic_charge_e": -0.81}], "angles_degrees": {"C–Mg–Cl": [180]}, "centre's_charge_e": {"intrinsic": 1.5, "Bader": 1.65}, "dipole_moment_D": 0.73, "highest_filled_level_eV": -8.44, "orbital_gap_eV": 6.67, "zero_point_energy_kJ_per_mol": 37.1, "entropy_at_298_K_J_per_mol_K": 347, "strongest_harmonic_infrared_bands_[cm⁻¹,km/mol]": [[167, 60], [549, 137], [712, 2], [1040, 429], [1153, 212]], "atoms_Å": "Mg 0.000 0.000 0.000; F 1.141 -0.481 2.676; C 0.842 -1.193 1.556; F 0.023 -2.194 1.973; F 2.003 -1.803 1.196; Cl -0.861 1.212 -1.584"}}, {"species": "MgCl", "name": "magnesium monochloride", "formula": "ClMg", "spin": "doublet", "⟨S²⟩_in_ωB97M-V": 0.751, "starts_relaxed": {"by the learned potential": 8, "by DFT, until clearly higher": 1}, "in_PBE0-D3(BJ)": {"bonds_to_the_centre": [{"ligand": "Cl", "count": 1, "distances_Å": {"Mg–Cl": 2.211}, "bond_order": 0.33, "relaxed_force_constant_N_per_m": 173, "ligand's_intrinsic_charge_e": -0.87}], "centre's_charge_e": {"intrinsic": 0.87, "Bader": 0.87}, "centre's_intrinsic_spin_population": 0.88, "dipole_moment_D": 3.41, "highest_filled_level_eV": -5.79, "orbital_gap_eV": 2.95, "zero_point_energy_kJ_per_mol": 2.7, "entropy_at_298_K_J_per_mol_K": 234, "strongest_harmonic_infrared_bands_[cm⁻¹,km/mol]": [[452, 73]], "atoms_Å": "Mg 0.000 0.000 0.000; Cl 0.024 0.766 2.074"}}, {"species": "CF3", "name": "trifluoromethyl radical", "formula": "CF3", "smiles": "F[C](F)F", "spin": "doublet", "⟨S²⟩_in_ωB97M-V": 0.752}], "run_times": ["search over shapes, conformers and spins, with the learned potential OrbMol-v2, 3 runs (2 to 6 atoms): 13 to 23 s each on 4 vCPUs (AMD EPYC).", "PBE0-D3(BJ) relaxations and vibrations, in the DFT code, 3 runs (2 to 6 atoms): 16 to 134 s each on 4 vCPUs (AMD EPYC).", "single points in four functionals, with PBE0's charges and bond orders, in the DFT code, 3 runs (2 to 6 atoms): 10 to 34 s each on 4 vCPUs (AMD EPYC).", "CCSD(T) in a triple-zeta basis, and MP2 in a quadruple-zeta one, in the DFT code (6 atoms): 42 s on 8 vCPUs (AMD EPYC).", "CCSD(T) in a triple-zeta basis, and MP2 in a quadruple-zeta one, in the DFT code, 2 runs (2 to 4 atoms): 9 to 17 s each on 4 vCPUs (AMD EPYC).", "PBE0-D3(BJ) single points of the two unrelaxed fragments, in the DFT code (2 atoms): 6 s on 4 vCPUs (AMD EPYC)."]}